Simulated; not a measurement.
{"step": "the O vacancy + H₂ → 2 H on its cations", "site": "a vacancy of O", "place": "0.5 Å into the amorphous SiO₂ from interface 1, amorphous Al₂O₃ under amorphous SiO₂", "stack": "amorphous Al₂O₃ on amorphous SiO₂", "series": ["the reactions of one O vacancy (at O196, a vacancy of O) in a stack of amorphous Al₂O₃ on amorphous SiO₂, by the reagent", "the step the O vacancy + H₂ → 2 H on its cations, at the O vacancy of amorphous SiO₂ in a stack of amorphous Al₂O₃ on amorphous SiO₂, by its depth at interface 1, amorphous Al₂O₃ under amorphous SiO₂"], "model": "The clean cell has 235 atoms and is 11.0 × 11.0 Å in the plane. It repeats 11 Å of amorphous Al₂O₃ and 13 Å of amorphous SiO₂, with no vacuum. The periodic stack has 11 Å of amorphous Al₂O₃ and 13 Å of amorphous SiO₂, with two abrupt interfaces and no hydrogen. Both glasses were melted and quenched together, with walls to keep their cations from mixing, on the learned potential NEP89, and then annealed on the learned potential PET-MAD, while a restraint kept the layers from polarising along the normal. This one was chosen from 8 that r²SCAN relaxed, by their energies, gaps, built-in fields and odd coordinations. r²SCAN aged it by keeping whichever of 140 local disturbances lowered it, and relaxed its atoms and its period at a fixed area. It is one model of many possible local structures.", "method": "Plane-wave PAW DFT in our DFT code, with waves that fade out about a cutoff of 510 eV and end at 561, the one k-point (¼, ¼, ¼) and 0.01 eV of Gaussian smearing. A model of springs sketched routes for this step, with its possible partners and the sides from which they meet. PET-MAD and another learned potential followed those, and proposed 2 routes. The meta-GGA r²SCAN took a single point at each one's top, and relaxed the ends of each, with all atoms free in a fixed lattice. It ran a climbing-image nudged elastic band of five inner images on 2 of them, and the one with about the lowest top is given, with a preference for the named bonds and for low ends. The screened hybrid HSE06 then relaxed that route's ends and band again. The values in the double range-separated hybrid HISS are single points on HSE06's structures. The values in r²SCAN+rVV10 and the GGA RPBE are single points on r²SCAN's structures. The periodic images of each stage's fitted dipole are removed by this study's own model of layered dielectrics. Every functional's start, top and end were solved with a search for lower electronic states. This is one step at one site of one model, and another mechanism can be lower. The energies have no vibrations, tunnelling or temperature.", "known_errors": "Against 10 measured activation energies of H₂'s reaction with dangling bonds and of the H's loss, with zero-point terms, HSE06 was 0.35 eV off on average (16% of their size). That missed our marks, but beat predicting no change between like cases. The others' mean misses were: HISS 0.36 eV (17%), r²SCAN 0.39 eV (18%). At the Si and Ge of a channel, its barriers counted from H₂ in the gas were on average 0.33 eV too low (21%), and its energies to free an H atom 0.48 eV too high (18%). Some of the measured barriers count from H₂ dissolved in the oxide, which could move that first error by 0.1 eV (6%) either way. Those are all in Si, SiGe, SiC or SiO₂, and no other material's, passivant's or step's energy was checked. In 162 cases drawn at random, a wider search from another seed found a top over 0.1 eV lower in r²SCAN for 11, by up to 1.05 eV (65% of its barrier). In 124 cases, VASP's r²SCAN barrier on the same structures differed by 0.01 eV on average (0.9%). A site alone was relaxed once from the clean stack's structure, with no search for lower forms. ", "conventions": "The reaction energy is the end's less the start's. Each is this route's own local minimum, with the reactants or the products side by side, and their lowest form can lie well under it. Atoms keep their numbers in the clean stack, but for added ones and the site's own H, which follow those, and z runs across the layers. Each near atom is given in one periodic image, so a bond may cross the cell's edge. An IAO charge is an atom's charge in our DFT code's intrinsic atomic orbitals.", "bonds_in_HSE06": {"broken": ["Al39–Si149", "H236–H237"], "formed": ["Al23–H236", "Al39–H236", "Si149–H237"]}, "barrier_eV": {"HSE06": 2.44, "HISS": 2.54, "r²SCAN": 2.39, "r²SCAN+rVV10": 2.39, "RPBE": 2.58}, "reverse_barrier_eV": {"HSE06": 2.76, "HISS": 2.98, "r²SCAN": 2.74, "r²SCAN+rVV10": 2.73, "RPBE": 2.53}, "reaction_energy_eV": {"HSE06": -0.31, "HISS": -0.45, "r²SCAN": -0.35, "r²SCAN+rVV10": -0.35, "RPBE": 0.05}, "eV over the neutral site alone and H₂ in the gas": {"start": {"HSE06": 0.02, "HISS": 0.0, "r²SCAN": -0.03, "r²SCAN+rVV10": -0.12, "RPBE": 0.16}, "top": {"HSE06": 2.46, "HISS": 2.54, "r²SCAN": 2.36, "r²SCAN+rVV10": 2.27, "RPBE": 2.74}, "end": {"HSE06": -0.29, "HISS": -0.45, "r²SCAN": -0.38, "r²SCAN+rVV10": -0.47, "RPBE": 0.21}}, "agreement_of_the_functionals": {"spread_of_the_barrier": "0.19 eV, or 8% of HSE06's barrier", "all_give_the_reaction_energy_one_sign": false}, "paths": {"HSE06": {"distance_along_it_angstrom": [0.0, 1.01, 3.97, 4.89, 6.25, 8.25, 9.63], "uncorrected_energy_eV": [0.0, 0.08, 2.44, 1.83, 1.88, -0.1, -0.31], "lengths_angstrom": {"Al23–H236": [6.5, 6.02, 4.42, 4.41, 3.87, 2.72, 1.87], "Al39–Si149": [2.58, 2.58, 2.98, 3.3, 3.49, 3.24, 3.35], "Al39–H236": [4.35, 3.82, 1.78, 1.68, 1.55, 1.62, 1.65], "Si149–H237": [3.4, 2.84, 1.7, 1.45, 1.42, 1.46, 1.46], "H236–H237": [0.74, 0.74, 1.07, 1.69, 1.44, 2.11, 2.21]}}, "r²SCAN": {"distance_along_it_angstrom": [0.0, 1.14, 2.81, 4.07, 5.22, 7.13, 8.64], "uncorrected_energy_eV": [0.0, 0.1, 0.8, 2.39, 1.96, 0.38, -0.35], "lengths_angstrom": {"Al23–H236": [6.45, 5.89, 5.05, 4.43, 4.11, 2.81, 1.84], "Al39–Si149": [2.58, 2.58, 2.63, 2.97, 3.43, 3.34, 3.36], "Al39–H236": [4.31, 3.68, 2.68, 1.79, 1.58, 1.57, 1.65], "Si149–H237": [3.37, 2.76, 2.16, 1.69, 1.43, 1.45, 1.46], "H236–H237": [0.74, 0.74, 0.74, 1.08, 1.47, 1.99, 2.22]}}}, "hydrogen's_vibrations_in_r²SCAN": {"moving_atoms_with_all_others_held": ["H236", "H237"], "harmonic_modes_per_cm": {"start": [150, 165, 206, 240, 290, 4402], "top": ["717i", 755, 1123, 1243, 1534, 1664], "end": [740, 829, 957, 1274, 1757, 2319], "H₂ in the gas": [4437]}, "zero_point_energy_to_add_eV": {"barrier": {"H": 0.054, "D": 0.038}, "top_over_H₂_in_the_gas": {"H": 0.12, "D": 0.08}, "reverse_barrier": {"H": -0.097, "D": -0.068}, "reaction_energy": {"H": 0.15, "D": 0.106}}}, "rates": {"about": "Estimates as (kT/h) exp(−barrier/kT), with any zero-point term above, and with no entropy or tunnelling. They are for atoms that already lie as at that end, so the supply of a reactant isn't in them. A barrier under 0.15 eV has none, nor has a path with no top between its ends, or an end that is held or that lies over a dip. The isotope ratio is from the harmonic partition functions of the modes above. An error of 0.1 eV is a factor of 18 at 125 °C, and of 6 at 400 °C.", "forward at 125 °C": {"log10_per_second": {"HSE06": -18.7, "HISS": -19.9, "r²SCAN": -18.0, "r²SCAN+rVV10": -18.0, "RPBE": -20.4}, "spread_in_decades": 2.4, "rate_over_that_with_D_for_every_moving_H": 1.8}, "forward at 400 °C": {"log10_per_second": {"HSE06": -5.5, "HISS": -6.3, "r²SCAN": -5.2, "r²SCAN+rVV10": -5.2, "RPBE": -6.6}, "spread_in_decades": 1.4, "rate_over_that_with_D_for_every_moving_H": 2.0}, "reverse at 125 °C": {"log10_per_second": {"HSE06": -20.8, "HISS": -23.6, "r²SCAN": -20.5, "r²SCAN+rVV10": -20.4, "RPBE": -17.9}, "spread_in_decades": 5.7, "rate_over_that_with_D_for_every_moving_H": 2.5}, "reverse at 400 °C": {"log10_per_second": {"HSE06": -6.8, "HISS": -8.4, "r²SCAN": -6.6, "r²SCAN+rVV10": -6.6, "RPBE": -5.1}, "spread_in_decades": 3.3, "rate_over_that_with_D_for_every_moving_H": 1.8}}, "electrons_in_HSE06": {"gap of amorphous Al₂O₃, eV": 5.44, "start": {"iao_charges": {"H236": 0.01, "H237": -0.01, "Si149": 1.25, "Al39": 1.04}, "localised orbitals over the valence edge of amorphous Al₂O₃": [{"eV": 0.6, "spin": "both", "filling": 1.0, "largest_shares": {"Si149": 0.37, "Al39": 0.19, "O207": 0.06, "O64": 0.06}}]}, "top": {"iao_charges": {"H236": -0.24, "H237": 0.01, "Si149": 1.33, "Al39": 1.19}, "localised orbitals over the valence edge of amorphous Al₂O₃": [{"eV": 2.19, "spin": "both", "filling": 1.0, "largest_shares": {"H236": 0.32, "Si149": 0.17, "H237": 0.16, "O122": 0.05}}]}, "end": {"iao_charges": {"H236": -0.27, "H237": -0.14, "Si149": 1.56, "Al39": 1.2}, "localised orbitals over the valence edge of amorphous Al₂O₃": [{"eV": 0.01, "spin": "both", "filling": 1.0, "largest_shares": {"H236": 0.3, "O94": 0.2, "O58": 0.08, "O218": 0.05}}]}}, "ends_in_HSE06": {"start": [{"atom": "H236", "bonds_angstrom": {"H237": 0.744}}, {"atom": "H237", "bonds_angstrom": {"H236": 0.744}}, {"atom": "Si149", "bonds_angstrom": {"O85": 1.639, "O207": 1.656, "O64": 1.723, "Al39": 2.579}, "bond_angles_degrees": [95.0, 100.3, 100.8, 103.3, 115.6, 134.4]}, {"atom": "Al39", "bonds_angstrom": {"O94": 1.774, "O122": 1.782, "O213": 1.977, "O206": 1.981, "Si149": 2.579}}], "end": [{"atom": "H236", "bonds_angstrom": {"Al39": 1.648, "Al23": 1.868}, "bond_angles_degrees": [98.0]}, {"atom": "H237", "bonds_angstrom": {"Si149": 1.457}}, {"atom": "Si149", "bonds_angstrom": {"H237": 1.457, "O85": 1.6, "O207": 1.619, "O64": 1.685}, "bond_angles_degrees": [103.0, 103.2, 107.2, 110.5, 114.0, 118.0]}, {"atom": "Al39", "bonds_angstrom": {"H236": 1.648, "O94": 1.747, "O122": 1.787, "O213": 1.907, "O206": 1.931}}]}, "near_atoms_in_HSE06_angstrom": {"start": {"H237": [0.45, -1.12, 2.51], "H236": [0.12, -0.53, 2.82], "Si149": [-0.55, -1.16, -0.74], "Al39": [0.33, 1.23, -1.15], "O85": [-1.45, -1.87, 0.43], "O206": [2.11, 1.46, -0.31], "O122": [-0.58, 2.43, -0.19], "O213": [-1.23, 1.46, -2.35], "O171": [2.41, -1.53, 0.42], "O207": [0.45, -2.39, -1.24], "O64": [-1.69, -1.13, -2.03], "Si161": [-0.37, 2.71, 1.41], "O107": [-1.46, 1.84, 2.2], "O94": [1.39, 1.62, -2.52], "O195": [1.04, 2.12, 1.93], "Al31": [-1.19, 0.02, -3.35], "Al4": [2.29, -2.38, -1.12], "Al50": [-2.04, 2.87, -1.51], "O58": [0.38, -0.64, -3.84], "Al23": [2.09, 0.21, -3.33], "Si150": [-1.87, -3.27, 1.18], "O218": [2.63, -1.47, -2.74], "Al6": [2.99, 2.21, -1.74], "Al11": [-2.88, -2.46, -2.06], "O222": [3.41, -1.66, 2.9], "O118": [-1.8, -3.89, -2.21], "O109": [1.85, -2.08, 4.96], "O201": [-0.32, -0.99, 5.63]}, "top, those over 0.1 Å from the start": {"H237": [0.0, 0.0, 0.0], "H236": [0.21, 0.81, 0.66], "Si149": [-0.63, -1.37, -0.78], "Al39": [0.42, 1.41, -1.0], "O85": [-1.59, -1.99, 0.37], "O206": [2.23, 1.54, -0.29], "O122": [-0.45, 2.77, -0.27], "O213": [-1.18, 1.39, -2.16], "O207": [0.43, -2.51, -1.24], "Si161": [-0.28, 2.8, 1.39], "O107": [-1.39, 1.9, 2.14], "O195": [1.18, 2.41, 1.98], "Si150": [-1.92, -3.36, 1.2]}, "end, those over 0.1 Å from the start": {"H237": [-0.27, -0.18, 0.09], "H236": [0.91, 0.02, -1.77], "Si149": [-0.72, -1.38, -0.6], "Al39": [0.54, 1.6, -1.49], "O85": [-1.72, -2.15, 0.38], "O206": [2.19, 1.63, -0.48], "O122": [-0.51, 2.4, -0.29], "O213": [-1.1, 1.52, -2.45], "O64": [-1.67, -1.07, -1.95], "Si161": [-0.34, 2.65, 1.33], "O107": [-1.44, 1.79, 2.12], "O94": [1.56, 2.13, -2.81], "O195": [1.07, 2.04, 1.81], "Al23": [2.02, 0.27, -3.25], "Si150": [-2.02, -3.5, 1.26], "Al6": [3.11, 2.39, -1.9], "O118": [-1.82, -3.89, -2.09], "O201": [-0.41, -1.04, 5.59]}}, "other_routes_in_r²SCAN": ["Its top lies 0.00 eV over the given one's, and in it Si161–H236 also forms."], "run_times": ["r²SCAN relaxation in our DFT code (235 atoms): 40 s on 16 vCPUs (AMD EPYC).", "r²SCAN single point with a search for lower states in our DFT code, 5 runs (234 to 236 atoms): 67 to 521 s each on 16 vCPUs (AMD EPYC, Intel Xeon).", "sketches of the reaction's routes from a model of springs: 4 s on 2 vCPUs (AMD EPYC).", "searches for saddles and their ends with a learned potential, and not DFT (236 atoms): 34 s on one shared H100.", "r²SCAN single point in our DFT code, 2 runs (236 atoms): 41 to 57 s each on 16 vCPUs (Intel Xeon, Intel Xeon 6975P-C).", "r²SCAN relaxation of a reaction's end in our DFT code, 5 runs (234 to 236 atoms): 47 to 232 s each on 16 vCPUs (AMD EPYC, Intel Xeon).", "search of the reaction's routes with the learned potential PET-MAD (236 atoms): 988 s on 16 vCPUs (AMD EPYC).", "r²SCAN elastic band in our DFT code, 2 runs (236 atoms): 609 to 932 s each on 16 vCPUs (AMD EPYC, Intel Xeon).", "HSE06 relaxation in our DFT code (235 atoms): 16 s on one H200.", "HSE06 single point with a search for lower states in our DFT code (235 atoms): 25 s on one H200.", "HSE06 relaxation of a reaction's end in our DFT code, 3 runs (234 to 236 atoms): 178 to 340 s each on 16 vCPUs (AMD EPYC, Intel Xeon).", "HSE06 elastic band in our DFT code (236 atoms): 12,684 s on 16 vCPUs (Intel Xeon).", "HSE06 single point with a search for lower states in our DFT code, 4 runs (234 to 236 atoms): 652 to 740 s each on 16 vCPUs (AMD EPYC).", "HISS single point with a search for lower states in our DFT code, 4 runs (234 to 236 atoms): 720 to 1,353 s each on 16 vCPUs (AMD EPYC, Intel Xeon).", "HISS single point with a search for lower states in our DFT code (235 atoms): 36 s on one H200.", "RPBE single point with a search for lower states in our DFT code, 5 runs (234 to 236 atoms): 61 to 105 s each on 16 vCPUs (AMD EPYC, Intel Xeon).", "r²SCAN+rVV10 single point with a search for lower states in our DFT code, 5 runs (234 to 236 atoms): 94 to 232 s each on 16 vCPUs (AMD EPYC, Intel Xeon).", "r²SCAN displacements of hydrogen in our DFT code, 3 runs (236 atoms): 221 to 544 s each on 16 vCPUs (AMD EPYC, Intel Xeon)."]}